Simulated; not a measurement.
{"formula": "BaRuO3", "space_group": "R-3m", "property": "relaxed structure and ground state", "method": {"name": "vdW-DF-cx", "program": "VASP 6.6.1", "in_general": "The crystal is relaxed with density functional theory in VASP, a plane-wave PAW code, using vdW-DF-cx, a nonlocal van der Waals functional, with spin. DFT starts from a learned potential's guess (PET-MAD or PET-OMat) where that lies near the starting structure, and from the starting structure too where the guess goes far. A few collinear magnetic orders are tried wherever a moment survives, and the relaxation keeps the starting symmetry unless such an order lowers it. All this is at 0 K, for perfectly ordered crystals, without zero-point energy, spin–orbit coupling or a Hubbard U. VASP gives the energies, forces and stresses, and our own optimiser moves the atoms and the cell, with the stress corrected for the finite cutoff."}, "structure": {"cell": {"a": 5.701, "c": 21.555}, "sites": [["Ba", "3a", 0, 0, 0], ["Ba", "6c", 0, 0, 0.2188], ["Ru", "3b", 0, 0, 0.5], ["Ru", "6c", 0, 0, 0.3831], ["O", "9e", 0.5, 0, 0], ["O", "18h", 0.1575, 0.8425, 0.5587]], "relaxed_in": "vdW-DF-cx", "starting_structure": "a calculated one from the Materials Project", "before_relaxation": {"space_group": "R-3m", "cell": {"a": 5.795, "c": 21.589}, "sites": [["Ba", "3a", 0, 0, 0], ["Ba", "6c", 0, 0, 0.2179], ["Ru", "3b", 0, 0, 0.5], ["Ru", "6c", 0, 0, 0.3831], ["O", "9e", 0.5, 0, 0], ["O", "18h", 0.156, 0.844, 0.5585]]}}, "values": {"volume_Å3_per_atom": 13.48, "density_g_per_cm3": 7.05, "formation_energy_eV_per_atom": -1.973, "band_gap_eV": 0.0, "magnetic_order": "none"}, "notes_on_the_results": {"notes": ["Relaxed BaRuO₃: space group R-3m, 15 atoms in the primitive cell, 13.48 Å³ per atom, 7.05 g/cm³", "Neighbours: Ba1 has 12 O (6 at 2.85 and 6 at 2.90 Å) [BaO₁₂ cuboctahedron]. Ba2 has 12 O (6 at 2.86, 3 at 2.95 and 3 at 2.97 Å) [BaO₁₂ anticuboctahedron]. Ru1 has 6 O at 2.00 Å and 2 Ru at 2.52 Å [RuO₆ octahedron, angles 84 to 96°]. Ru2 has 6 O (3 at 1.96 and 3 at 2.00 Å) and 1 Ru at 2.52 Å [RuO₆ octahedron, angles 85 to 93°]. O1 has 2 Ru at 1.96 Å (180° apart) and 4 Ba (2 at 2.85 and 2 at 2.97 Å). O2 has 2 Ru at 2.00 Å (78° apart) and 4 Ba (2 at 2.86, 1 at 2.90 and 1 at 2.95 Å). The shortest Ba–Ru distance is 3.46 Å and Ba–Ba 3.99 Å.", "Formation energy: −1.973 eV per atom, from bcc Ba (space group Im-3m), hcp Ru (space group P6_3/mmc) and O₂ molecules.", "Magnetism: no moments.", "No state is clearly lower than this one, of those found from ten collinear starts.", "Band gap (vdW-DF-cx): none, so it is a metal. The density of states at the Fermi level, averaged over about 0.1 eV, is 0.48 per eV per atom."]}, "run_times": {"this_calculation": ["VASP, vdW-DF-cx single point, 18 runs: from 48 s (15 atoms, 98 k-points, light settings) to 7.6 min (30 atoms, 54 k-points, spin-polarised, light settings) on 32 vCPUs, summing to 63 min.", "The learned potential PET-OMat, finite-difference Hessian to precondition DFT's relaxation, 2 runs (15 atoms): 11 s each on 4 vCPUs (Intel Xeon).", "VASP, vdW-DF-cx relaxation, 2 runs (15 atoms, 108 k-points, spin-polarised, 4 steps): 5.9 to 6.3 min each on 32 vCPUs (AMD EPYC).", "VASP, vdW-DF-cx single point with band energies (15 atoms, 245 k-points, bands at 90 k-points): 3.5 min on 32 vCPUs (AMD EPYC).", "Together these used 42 vCPU-hours."]}}